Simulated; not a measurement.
{"formula": "CrNi6Ga", "space_group": "P4/mmm", "property": "electric field gradients and quadrupole couplings", "method": {"name": "r²SCAN", "program": "our DFT code", "known_error": "In our tests on 74 crystals, none a known magnet or with a U, 83 quadrupole couplings lay typically 10% from the measured ones, but small ones can be far off, and in four salts with nearly degenerate d orbitals Fe's Mössbauer splittings were mostly 1.6 to 3 times too large."}, "notes": ["The gradients are for atoms at rest. Vzz is the tensor's principal value of largest size. A coupling is the size of eQVzz/h, for the isotope's tabulated quadrupole moment Q (Stone, IAEA, INDC(NDS)-0833, 2021). A site's number counts its element's sites in the structure's order.", "The gradients are those of the magnetic state, whose order, uneven filling of the orbitals or slight distortion can give a site a gradient or an asymmetry that the structure's symmetry forbids. Where it makes a site's atoms differ, the largest is given. An NQR line leaves out the hyperfine field of that order, which would split it.", "The remaining notes are on the crystal's structure and ground state.", "r²SCAN puts the magnetic metals Cr, Fe and Co too low in energy beside many of their compounds, so one that has been made can seem unstable, most of all where that element is among its competing phases.", "r²SCAN can give a metal moments that are too large, or that the real one lacks, and can choose the wrong order."], "caution": "Some of these results are doubtful; see the notes after them.", "structure": {"cell": {"a": 3.534, "c": 7.028}, "sites": [["Cr", "1a", 0, 0, 0], ["Ni", "1c", 0.5, 0.5, 0], ["Ni", "1d", 0.5, 0.5, 0.5], ["Ni", "4i", 0, 0.5, 0.2476], ["Ga", "1b", 0, 0, 0.5]], "relaxed_in": "r²SCAN", "starting_structure": "a calculated one, made by putting other elements into a structure from the Materials Project or the Crystallography Open Database and relaxing it with the learned potential PET-OMat"}, "values": {"sites": {"Cr": {"Vzz_1e21_V_per_m2": 1.17, "asymmetry": 0.0, "isotope": "53Cr", "quadrupole_coupling_size_MHz": 4.25, "highest_NQR_line_MHz": 2.13}, "Ni1": {"Vzz_1e21_V_per_m2": -2.72, "asymmetry": 0.0, "isotope": "61Ni", "quadrupole_coupling_size_MHz": 10.7, "highest_NQR_line_MHz": 5.33}, "Ni2": {"Vzz_1e21_V_per_m2": -1.82, "asymmetry": 0.0, "isotope": "61Ni", "quadrupole_coupling_size_MHz": 7.13, "highest_NQR_line_MHz": 3.57}, "Ni3": {"Vzz_1e21_V_per_m2": -2.84, "asymmetry": 0.14, "isotope": "61Ni", "quadrupole_coupling_size_MHz": 11.1, "highest_NQR_line_MHz": 5.58}, "Ga": {"Vzz_1e21_V_per_m2": 0.12, "asymmetry": 0.0, "Vzz_axis": "along c", "isotope": "69Ga", "quadrupole_coupling_size_MHz": 0.516, "highest_NQR_line_MHz": 0.258}}}, "ground_state": {"method": "r²SCAN", "program": "our DFT code", "energy_above_hull_meV_per_atom": 9, "magnetic_order": "ferromagnetic"}, "notes_on_the_results": {"notes": ["By Löwdin's projections, Ga's p orbital along the axis of Vzz holds 0.93 electrons, and the two across it 0.88 each on average. These counts move charge from anions to cations, so they compare only between sites with like neighbours, and to about 0.03 electron. In our tests an imbalance of under 0.2 electron followed the gradient poorly.", "The gradient at Ni1, Ni2 and Ni3 is less sure than the known error says. In our repeats of gradients over 0.3 × 10²¹ V/m² that passed our other checks, our DFT code's and VASP's sizes differed by over a quarter at 17 of 48 sites of Ni and 12 of 44 of Ir, against 4% of all others.", "At Cr, Ni1, Ni2 and Ni3, a coarser mesh of k-points may change the gradient by up to a quarter, or by 0.04 × 10²¹ V/m² where it is small."]}, "run_times": {"this_property": ["Our DFT code, r²SCAN single point with electric field gradients, 2 runs (8 atoms, spin-polarised): 36 s (2,028 k-points) and 82 s (4,536 k-points) on 16 vCPUs (AMD EPYC).", "Our DFT code, r²SCAN single point (8 atoms, 1,024 k-points, spin-polarised): 72 s on 4 vCPUs (AMD EPYC).", "Together these used 36 vCPU-minutes."]}}